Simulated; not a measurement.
{"formula": "ThBe13", "space_group": "Fm-3c", "property": "Bader charges", "method": {"name": "r²SCAN, with Bader's analysis of the density", "program": "our DFT code", "known_error": "In our tests on over 100 crystals, our DFT code's and VASP's mean charges of an element differed by 0.01 e in the median, and by about 0.3 e at most, in perchlorates, where our DFT code's match a calculation with all the electrons."}, "notes": ["Sites are numbered by element in the order of the structure's list, and are given only where an element's atoms differ by 0.05 e or more.", "A Bader charge is not an oxidation state: in a salt it's usually smaller, and in an alloy it also counts how the atoms share the space.", "Our own script averages the atoms' charges, and gives any maximum of the density on a bond between two like atoms of a non-metal or metalloid to those atoms.", "Electrons between the atoms, as in an electride, count as an atom's unless the density has a maximum there.", "The values leave out spin–orbit coupling."], "values": {"mean_charges_e": {"Th": 1.53, "Be": -0.12}, "charges_of_unlike_sites_e": {"Be1": -8.36, "Be2": 0.57}, "mean_basin_volumes_Å3": {"Th": 21.6, "Be": 9.0}}, "structure": {"cell": {"a": 10.353}, "sites": [["Th", "8a", 0.25, 0.25, 0.25], ["Be", "8b", 0, 0, 0], ["Be", "96i", 0, 0.1127, 0.175]], "relaxed_in": "r²SCAN", "starting_structure": "a measured one from the Crystallography Open Database"}, "ground_state": {"method": "r²SCAN", "program": "our DFT code", "energy_above_hull_meV_per_atom": 0, "magnetic_order": "none"}, "run_times": {"this_property": ["Our DFT code, r²SCAN single point with Bader charges (28 atoms, 7×7×7 k-mesh): 5.0 min on 4 vCPUs (AMD EPYC)."]}}